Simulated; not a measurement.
{"formula": "LaAc2ThP4", "space_group": "P2/m", "property": "electric field gradients and quadrupole couplings", "method": {"name": "r²SCAN+rVV10", "program": "dft", "known_error": "In our tests on 74 crystals, 83 quadrupole couplings of various elements lay typically 10% from the measured ones, and within 25% four times in five, though small ones can be far off."}, "notes": ["The gradients are for atoms at rest. Vzz is the tensor's principal value of largest size. A coupling is the size of eQVzz/h, for the isotope's tabulated quadrupole moment Q (Stone, IAEA, INDC(NDS)-0833, 2021). A site's number counts its element's sites in the structure's order.", "Spin–orbit coupling is left out, which can move the gradients at and beside Th. In our tests it moved some heavy elements' by next to nothing, and Bi's in Bi₂Se₃ by over half."], "caution": "Some of these results are doubtful; see the notes after them.", "values": {"sites": {"La": {"Vzz_1e21_V_per_m2": 1.96, "asymmetry": 0.35, "Vzz_axis": "along c", "isotope": "139La", "quadrupole_coupling_size_MHz": 9.74, "highest_NQR_line_MHz": 2.06}, "Ac1": {"Vzz_1e21_V_per_m2": -4.15, "asymmetry": 0.86}, "Ac2": {"Vzz_1e21_V_per_m2": -5.57, "asymmetry": 0.75}, "Th": {"Vzz_1e21_V_per_m2": 4.06, "asymmetry": 0.39, "isotope": "229Th", "quadrupole_coupling_size_MHz": 306, "highest_NQR_line_MHz": 89.1}, "P1": {"Vzz_1e21_V_per_m2": -0.14, "asymmetry": 0.17}, "P2": {"Vzz_1e21_V_per_m2": -0.11, "asymmetry": 0.68}}}, "structure": {"cell": {"a": 7.467, "b": 4.309, "c": 7.495, "beta": 109.36}, "sites": [["La", "1a", 0, 0, 0], ["Ac", "1f", 0, 0.5, 0.5], ["Ac", "1g", 0.5, 0, 0.5], ["Th", "1e", 0.5, 0.5, 0], ["P", "2m", 0.2614, 0, 0.7677], ["P", "2n", 0.2517, 0.5, 0.2355]], "relaxed_in": "r²SCAN+rVV10", "starting_structure": "a calculated one from the Alexandria database"}, "ground_state": {"method": "r²SCAN+rVV10", "program": "dft", "energy_above_hull_meV_per_atom": 6, "magnetic_order": "none"}, "notes_on_the_results": {"notes": ["At Ac1, Ac2, Th, P1 and P2, a coarser mesh of k-points may change the gradient by up to a quarter, or by 0.04 × 10²¹ V/m² where it is small.", "We haven't compared a gradient at Ac1, Ac2 and Th with measurement, so the known error doesn't cover it.", "Where the asymmetry is near 1, Vzz's sign and axis say little."]}, "run_times": {"this_property": ["r²SCAN+rVV10 single point with electric field gradients, 2 runs (8 atoms): 29 s (864 k-points) and 66 s (1,760 k-points) on 16 vCPUs (Intel Xeon)."]}}